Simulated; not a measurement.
{"formula": "NiSnO3", "space_group": "R3c", "property": "magnetic ordering temperature, exchange couplings and magnons", "method": {"name": "r²SCAN+U (U = 2.4 eV on Ni) fit to collinear orders' energies, with a classical Monte Carlo", "program": "The DFT code and UppASD 6.0.2", "known_error": "On oxides and fluorides with a U it was mostly too low, and came within a quarter of the measured ordering temperature for 7 of 9 in our first test but only 1 of 11 in a second, where it gave 0.1 to 2 times the measured one, and it was far too high for a ferromagnetic iodide."}, "notes": ["The couplings are from the energies of collinear orders, with the relaxed crystal held. 12 runs were made, in cells of up to 20 atoms. The k-meshes have 48 to 108 points.", "The magnons are from linear spin-wave theory without anisotropy.", "The Curie–Weiss temperature is much rougher than an ordering temperature, and can have the wrong sign where couplings compete.", "A coupling's neighbours are the number of such pairs that an atom of its first site has, on average.", "With the same couplings, quantum spins S would have mean-field and Curie–Weiss temperatures (S + 1)/S times as large as these classical ones.", "With a U the couplings and magnons may still be too strong. Classical spins order too low, which can hide that in the temperature.", "The values leave out spin–orbit coupling.", "The remaining notes are on the crystal's structure and ground state.", "In our tests on oxides of divalent Mn or Ni, the gap in r²SCAN with a U was mostly too narrow, by up to 1.8 eV.", "r²SCAN+U can choose the wrong magnetic order, or give one to a crystal that really has none."], "caution": "The crystal's structure or ground state is in some doubt; see the notes after the results.", "values": {"neel_temperature_K": 51, "mean_field_temperature_K": 71, "curie_weiss_temperature_K": -73, "model_keeps_the_order": true, "magnon_bandwidth_meV": 18, "fastest_magnon_speed_km_per_s": 6.4, "mean_spins_with_what_they_induce_μB": {"Ni": 2.0}, "chief_couplings": [{"pair": "Ni–Ni", "distance_Å": 3.81, "neighbours": 6, "spins": "opposed", "J_meV": -3.06}, {"pair": "Ni–Ni", "distance_Å": 5.56, "neighbours": 6, "spins": "parallel", "J_meV": -0.06}, {"pair": "Ni–Ni", "distance_Å": 6.47, "neighbours": 6, "spins": "opposed", "J_meV": -0.04}, {"pair": "Ni–Ni", "distance_Å": 7.63, "neighbours": 6, "spins": "parallel", "J_meV": 0.01}]}, "structure": {"cell": {"a": 5.221, "c": 14.013}, "sites": [["Ni", "6a", 0, 0, 0], ["Sn", "6a", 0, 0, 0.2048], ["O", "18b", 0.0332, 0.3647, 0.2691]], "relaxed_in": "r²SCAN+U (U = 2.4 eV on Ni)", "starting_structure": "a calculated one from the Alexandria database"}, "ground_state": {"method": "r²SCAN+U", "program": "dft", "energy_above_hull_meV_per_atom": 22, "magnetic_order": "antiferromagnetic"}, "notes_on_the_results": {"notes": ["They are fitted to E = −Σ J e·e over pairs of unit vectors, so a positive J favours parallel spins. There are 5 couplings, out to 7.6 Å, which take in those of longer bonds. Of the couplings, 1 is too small to tell from none, and taken as none. The fit has no separate term for one bond within that reach. The fit misses the energies by 0.01 meV per spin, where those energies span 19 meV per spin.", "All of one atom's couplings add up to: Ni +18.3 meV. In such a sum each counts as positive where it favours this order. In the model, parallel spins lie 19 meV per spin above this order, with the structure held.", "In the model this order is stable against every small turn, so no spiral, canting or other order lies lower.", "The remaining notes are on the crystal's structure and ground state.", "Learned potentials relaxed some other structures of this formula and put them higher, and DFT didn't calculate them, so one may still be lower."]}, "run_times": {"this_property": ["r²SCAN+U single point, 9 runs (spin-polarised): from 11 s (10 atoms, 108 k-points) to 87 s (20 atoms, 48 k-points) on 4 vCPUs (AMD EPYC), summing to 5.0 min.", "r²SCAN+U single point, 3 runs (20 atoms, spin-polarised): from 18 s (48 k-points) to 52 s (50 k-points) on 16 vCPUs (AMD EPYC), summing to 98 s.", "UppASD, classical Heisenberg Monte Carlo temperature scan with the model's ground state and spin waves (2 spins and 24 couplings per cell, supercells of some thousands of spins): 19 s on 16 vCPUs (AMD EPYC).", "Together these used 51 vCPU-minutes."]}}